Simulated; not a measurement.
{"formula": "CsScGeS3", "space_group": "P2_1/m", "property": "Bader charges", "method": {"name": "r²SCAN+rVV10, with Bader's analysis of the density", "program": "our DFT code", "known_error": "In our tests on over 100 crystals, our DFT code's and VASP's mean charges of an element differed by 0.01 e in the median, and by about 0.3 e at most, in perchlorates, where our DFT code's match a calculation with all the electrons."}, "notes": ["Sites are numbered by element in the order of the structure's list, and are given only where an element's atoms differ by 0.05 e or more.", "A Bader charge is not an oxidation state: in a salt it's usually smaller, and in an alloy it also counts how the atoms share the space.", "Our own script averages the atoms' charges, and gives any maximum of the density on a bond between two like atoms of a non-metal or metalloid to those atoms.", "The remaining notes are on the crystal's structure and ground state.", "The gap in r²SCAN+rVV10 is typically 20 to 30% too narrow, by our tests."], "values": {"mean_charges_e": {"Cs": 0.82, "Sc": 1.88, "Ge": 0.76, "S": -1.15}, "charges_of_unlike_sites_e": {"S1": -1.13, "S2": -1.29, "S3": -1.03}, "mean_basin_volumes_Å3": {"Cs": 35.7, "Sc": 10.1, "Ge": 17.4, "S": 30.8}}, "structure": {"cell": {"a": 8.677, "b": 3.768, "c": 10.745, "beta": 113.79}, "sites": [["Cs", "2e", 0.2236, 0.25, 0.2671], ["Sc", "2e", 0.6257, 0.25, 0.1509], ["Ge", "2e", 0.1343, 0.25, 0.5626], ["S", "2e", 0.1431, 0.25, 0.779], ["S", "2e", 0.5929, 0.25, 0.9059], ["S", "2e", 0.6693, 0.25, 0.408]], "relaxed_in": "r²SCAN+rVV10", "starting_structure": "a calculated one from the Open Quantum Materials Database"}, "ground_state": {"method": "r²SCAN+rVV10", "program": "our DFT code", "energy_above_hull_meV_per_atom": 30, "magnetic_order": "none"}, "notes_on_the_results": {"notes": ["The basins leave out 3% of the cell, where the density is under 0.001 electrons per bohr³."]}, "run_times": {"this_property": ["Our DFT code, r²SCAN+rVV10 single point with Bader charges (12 atoms, 120 k-points): 14 s on 16 vCPUs (Intel Xeon)."]}}